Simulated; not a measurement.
{"film": "amorphous In–Ga–Zn oxide (In:Ga:Zn = 5:1:6)", "defect": "one H in an oxygen vacancy", "method": "Plane-wave PAW DFT in VASP 6.6.1, with the potentials In_d, Ga_d_GW, Zn, O and H, at 450 eV, in a periodic amorphous cell of about 72 metal atoms, made self-consistent at the one k-point (¼, ¼, ¼). Each run begins with a rough one in PBEsol, which in a charged cell gives a BRMIX warning, as it starts from neutral atoms. Every run is a single point at a structure that r²SCAN relaxed in our DFT code, in a cell that a learned potential had quenched. A defect's structure is a minimum from a search about one site. It needn't be the lowest there, nor its charge the stable one. The cell has one defect for about 100 O, and a uniform background cancels any charge. Its O are matched to the perfect film's by the least movement, which also names any vacant site, and a distance from the defect is from the nearest of that site and its H. r²SCAN and LAK are meta-GGAs, and HSE06 is a screened hybrid. A shift is a core electron's binding energy, as XPS sees it, less its element's mean in the perfect cell. An initial-state shift has no hole, and is that of the depth of r²SCAN's 1s level, for the metals too. A shift with the hole comes from the cost in total energy of taking an electron from one atom's O 1s, In 3d, Ga 2p or Zn 2p shell and out of the cell, while the valence electrons relax, without spin, and the atoms and the other core electrons are held. That cost less the 1s level's depth is set against its mean over eight O, or two atoms of that metal, drawn at random from the perfect cell, and the difference is added to the initial-state shift. A defect's cell is aligned with the perfect one on the levels of the half of the atoms that lie furthest from the defect. The atoms described are any hydroxyl's O, the nearest metal to any H on metal and, where electrons are trapped, the nearby metal or pair of metals whose spheres gain most s electrons in r²SCAN. Beside an H, those must also match the metals that hold the electrons in our DFT code. If that leaves no O or no metal, the most changed one is added, which is that within 4 Å whose 1s level the defect moves most, up or down. In, Ga and Zn count as bonded to O within 2.65, 2.35 and 2.5 Å, and to H within 2.45, 2.2 and 2.25, and H to O within 1.3.", "film's_making": "The film is modelled by 7 cubic, periodic and stoichiometric cells of 162 atoms, with no surface and no hydrogen of their own. A learned potential cooled each from a melt, at 10 K/ps from 1,900 to 700 K, at no pressure. 1 more of this film's cells was dropped for beginning to crystallise. r²SCAN relaxed the cells to zero pressure, though a cube keeps a shear stress of about 1 GPa, and aged them: it put a vacancy (neutral, and +2) or a proton at each O, or a hydride beside each metal atom, relaxed, undid that and relaxed again, and kept any form that was over 0.04 eV lower with no O–O or metal–metal bond. A wider search can still find lower ones. A sputtered or ALD film isn't made so, and its structure may differ.", "known_errors": "An initial-state shift can have the wrong sign beside a defect: in our first 450 or so defects, r²SCAN's hole added 0.4 to 1.0 eV at a hydroxyl, and took 0.3 to 1.0 eV from a metal with trapped electrons, 0.2 ± 0.1 from a hydride's metal and 0.1 ± 0.2 from an O beside a vacancy. Beside a charged defect that was alone, with no free carriers, the shifts would be roughly 0.2 eV higher for each positive charge and lower for each negative one, which can be 100% of them, and that isn't added. The few drawn atoms leave the zero of the shifts with a hole unsure by about 0.04 eV, or 8% of a shift of 0.5 eV. In five defects' cells, a cutoff of 600 eV or four k-points moved r²SCAN's shifts by at most 0.01 eV, or 2% of their mean size. Between gases, such shifts were within about 5% of those of PySCF with all electrons, though each metal had only two or three gases. No larger cell was tried, and no second code has repeated a film.", "lab_check": "Against hydroxyls' measured O 1s shifts in eight crystalline hydroxides and oxyhydroxides, r²SCAN's were 14% (0.16 eV) off on average, mostly too small, which passes our bar of 25%. LAK's and HSE06's were 12% off. In amorphous InGaZnO₄, ZnGa₂O₄ and ZnAl₂O₄, seven separations of O 1s from a metal's line, less the same in that metal's own oxide, were 92% (0.23 eV) off in r²SCAN, which misses that bar, though the sources themselves scatter by 0.1 to 0.3 eV. The shifts of metal–metal bonds in GaSe and InSe had the right sign and were 33% too small, but are too few for a test. No shift at a vacancy or a hydride was checked.", "series": "XPS shifts: single H atoms in oxygen vacancies in amorphous In–Ga–Zn oxide (In:Ga:Zn = 5:1:6)", "cell": {"name": "cell 3, site 73", "atoms_with_no_defect": "In30 Ga6 Zn36 O90", "side_Å": 12.78, "film's_density_g/cm³": 6.14}, "charge": "−1", "hydrogen_is": "H on metal", "metals_about_the_vacant_site_in_the_perfect_film": "InGaZn", "atoms_within_4_Å_of_the_defect_or_described_below,_by_their_numbers_in_this_cell,_xyz_in_Å": "the vacant site: -0.94 2.58 -1.63; H 161: 0.00 0.00 0.00; Ga 33: 1.33 -0.83 0.05; In 11: -2.17 3.72 -1.53; Zn 60: -0.50 1.59 0.45; In 3: 0.93 2.87 -2.12; O 111: -2.09 1.16 -0.69; In 22: -1.50 0.52 -2.56; O 94: 0.56 -2.52 0.20; O 104: 0.41 1.07 -3.36; O 126: 1.24 2.41 0.48; O 153: 2.38 -0.33 1.52; O 154: -0.62 -1.37 -2.43; O 101: 2.69 -0.59 -1.16; Zn 57: -1.14 -2.74 1.07; O 142: 1.29 4.82 -1.32; O 125: -1.39 1.99 2.08; O 127: -4.01 3.22 -2.43; O 149: -2.54 -2.04 -0.14; O 107: -3.08 3.97 0.57; O 97: -1.80 5.23 -3.72; O 147: -2.68 0.82 -4.30; O 120: 1.40 3.58 -4.22; In 26: -3.67 -0.24 0.20; O 96: -2.36 5.95 -1.06; Zn 55: 0.27 -3.30 -1.67; Zn 37: 0.05 5.04 -4.27; In 5: 2.59 1.74 2.17; O 119: 2.91 2.38 -1.88; Zn 52: -2.29 -2.42 -2.06", "about_this_form": ["This form is a minimum in r²SCAN, but not in HSE06. Relaxing it in HSE06 in our DFT code led to another structure, with a move of 1.0 Å and a formation energy about 0.2 eV lower. All values here, HSE06's included, are at r²SCAN's structure.", "A wider search in r²SCAN has since found a lower form at this site and charge.", "The perfect film here is a lower form of the cell, to which the search for this defect led, though the drawn atoms are the first form's.", "Its H is bonded as at charge +1, and metals nearby trap the two further electrons. Except in Ga-rich films with no In, such forms nearly always lie over their site's form at +1 in HSE06, even with the Fermi level at the conduction edge."], "atoms": [{"line": "O 1s of atom 125", "is": "the most changed O within 4 Å", "neighbours_(and_how_many_O_each_metal_has)": "Zn at 1.90 Å (3 O), Zn at 1.90 Å (4 O), In at 2.06 Å (6 O)", "from_the_defect_Å": 3.2, "in_the_perfect_film": "Zn at 1.89 Å (4 O), Zn at 1.97 Å (4 O), In at 2.11 Å (6 O), In at 2.42 Å (6 O)", "moved_from_there_Å": 0.32, "initial-state_shift_in_r²SCAN_eV": -0.38, "of_which_the_change_from_the_perfect_film_eV": -0.56, "shift_with_the_hole_eV": {"r²SCAN": -0.36, "LAK": -0.37, "HSE06": -0.39}}, {"line": "Ga 2p of atom 33", "is": "the nearest metal to an H on metal", "neighbours": "O at 1.83, 1.86 and 1.88 Å; H at 1.57 Å; nearest metal In at 3.05 Å", "from_the_defect_Å": 1.57, "in_the_perfect_film": "O at 1.83, 1.87, 1.87 and 1.90 Å; nearest metal In at 3.06 Å", "moved_from_there_Å": 0.28, "initial-state_shift_in_r²SCAN_eV": 0.16, "of_which_the_change_from_the_perfect_film_eV": 0.28, "shift_with_the_hole_eV": {"r²SCAN": 0.0, "LAK": -0.03, "HSE06": -0.01}}, {"line": "In 3d of atom 11", "is": "a metal with a share of the trapped electrons", "neighbours": "O at 2.10, 2.29 and 2.31 Å; nearest metal In at 3.26 Å", "from_the_defect_Å": 1.68, "in_the_perfect_film": "O at 2.04, 2.09, 2.13, 2.30 and 2.31 Å; nearest metal In at 3.37 Å", "moved_from_there_Å": 0.43, "s_electrons_gained_in_r²SCAN": 0.14, "initial-state_shift_in_r²SCAN_eV": 0.45, "of_which_the_change_from_the_perfect_film_eV": 0.1, "shift_with_the_hole_eV": {"r²SCAN": -0.31, "LAK": -0.27, "HSE06": -0.33}}, {"line": "In 3d of atom 3", "is": "a metal with a share of the trapped electrons", "neighbours": "O at 2.06, 2.13, 2.25 and 2.27 Å; nearest metal Zn at 3.18 Å", "from_the_defect_Å": 1.96, "in_the_perfect_film": "O at 2.04, 2.13, 2.18, 2.24, 2.31 and 2.51 Å; nearest metal Zn at 3.12 Å", "moved_from_there_Å": 0.28, "s_electrons_gained_in_r²SCAN": 0.06, "initial-state_shift_in_r²SCAN_eV": 0.19, "of_which_the_change_from_the_perfect_film_eV": 0.17, "shift_with_the_hole_eV": {"r²SCAN": -0.39, "LAK": -0.4, "HSE06": -0.41}}], "other_atoms_within_4_Å": {"columns": "the atom (and its neighbours), its distance from the defect in Å, its initial-state shift in r²SCAN, and the change in that from the perfect film, in eV", "rows": ["Zn 60 (3 O and 1 H, was 4 O) 1.72 0.50 0.54", "O 111 (In2Zn, was InGaZn) 2.05 0.01 0.28", "In 22 (4 O, was 5 O) 2.33 0.38 0.03", "O 94 (InGaZn2) 2.59 0.32 0.08", "O 104 (In3Zn) 2.66 0.26 0.18", "O 126 (In2Zn, was In3Zn) 2.76 -0.50 -0.03", "O 153 (In2GaZn) 2.84 0.18 0.06", "O 154 (In2Zn2) 2.86 -0.36 0.13", "O 101 (In2Ga) 2.99 -0.17 -0.06", "Zn 57 (4 O) 3.15 0.42 -0.01", "O 142 (In2Ga) 3.18 -0.15 -0.06", "O 127 (In3Zn) 3.24 -0.21 -0.09", "O 149 (InZn3) 3.26 0.04 -0.19", "O 107 (In4) 3.37 0.28 0.02", "O 97 (InZn2, was In2Zn2) 3.49 0.08 -0.35", "O 147 (In2Zn2) 3.64 0.54 0.14", "O 120 (In2Zn2) 3.64 0.17 -0.01", "In 26 (6 O, was 5 O) 3.69 -0.31 -0.35", "O 96 (In4) 3.71 0.47 -0.17", "Zn 55 (5 O) 3.71 0.00 0.06", "Zn 37 (4 O) 3.75 0.05 -0.12", "In 5 (6 O) 3.80 -0.32 0.03", "O 119 (In2Zn) 3.87 -0.65 -0.10", "Zn 52 (4 O) 3.92 0.04 -0.07"]}, "initial-state_shifts_in_r²SCAN_of_the_cell's_89_O": {"mean_change_from_the_perfect_film_of_the_17_within_4_Å_eV": -0.04, "greatest_eV": {"here": 0.97, "at_the_same_sites_in_the_perfect_film": 0.92}, "number_over_+0.8_eV": {"here": 2, "at_the_same_sites_in_the_perfect_film": 2}}, "rough_addition_to_the_shifts_beside_the_defect_if_it_were_alone,_with_no_background_or_free_carriers,_as_a_point_charge_in_the_film's_calculated_static_permittivity_eV": -0.19, "mean_seconds_for_one_hole_on_16_vCPUs,_with_the_last_two_starting_from_r²SCAN's_orbitals": {"the start in PBEsol": 286, "r²SCAN": 492, "LAK": 596, "HSE06": 3041}, "run_times": ["r²SCAN ground state, with core levels and field gradients, in VASP, 2 runs (162 atoms): 576 to 595 s each on 16 vCPUs (AMD EPYC, Intel Xeon).", "single points with a core hole in r²SCAN, then LAK, then HSE06, in VASP, 4 runs (162 atoms): 3,748 to 4,993 s each on 16 vCPUs (AMD EPYC).", "LAK ground state, with core levels and field gradients, in VASP (162 atoms): 648 s on 16 vCPUs (Intel Xeon).", "HSE06 ground state, with core levels and field gradients, in VASP (162 atoms): 2,448 s on 16 vCPUs (Intel Xeon)."]}